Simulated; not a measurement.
{"series": "A molecule breaks one of a surface atom's bonds (the etchant: HF; the surface: α-cristobalite SiO₂(101) with 4.9 single silanols per nm²; the site: 1; the bond: to *NH (a back bond); the atom's end groups: (CH₃)₃; the atom's bonds to the solid: 1; the added atom: Si through NH)", "what_changes": "the proton's relay", "about": "These values are gathered from the members' own records, and the series may have further members that aren't given here. A pair of members is compared in the methods that have both. The methods disagree on it if two put it in opposite orders, each by more than any stated margin, and it's otherwise too close to tell if one is within that margin. Signs are counted likewise. A percentage is null where the mean size is within the margin. Agreement between methods doesn't show that they're right.", "quantities": [{"quantity": "the barrier from the lowest earlier minimum on the surface to the saddle, in eV", "methods_and_checks": ["Plane-wave PAW DFT on slabs in VASP 6.6.1, with no zero-point terms. A learned potential proposed the structures, r²SCAN+rVV10 converged them, and any other method is a single point on those. Where 17 saddles from the same search were set against experiments, mostly for small molecules on silicon and metals, r²SCAN+rVV10's energy from the gas was off by 0.38 eV on average (70% of their mean size), and too low in 16. Against seven measured activation energies of eliminations from silanes, halodisilanes and germanes in the gas, r²SCAN+rVV10 with zero-point terms was off by 0.18 eV on average (8%), and missed our mark on the changes between like reactions (0.28 eV off, or about 100% of their mean size). On those molecules ωB97M-V (7%) and CCSD(T) (5%) met our marks. The highest step of one atom's removal didn't predict the measured activation energies of eight whole etches of Si and SiO₂, and missed our mark. Three of those, all by halogens or their atoms, had a stage for which no path to a stable product was found, and the other five were off by 0.8 eV on average (about 80%). These checks, and any counts of repeated searches, are from calculations in our DFT code, another code. The quickest 26 of 28 steps that were searched afresh in both codes had the same sort of outcome, though in one a search found only a part of the path. Their r²SCAN+rVV10 barriers and other energies differed by a mean 0.018 eV (under 2%), and by at most 0.05 eV but for two reaction energies (0.13 and 0.28 eV), whose searches probably found different products. The other 2 weren't compared. RPBE has no dispersion term, so can put a state that dispersion binds, as it does a large adsorbed molecule, far too high. The methods' agreement is therefore also counted without it. A value “on a cluster” is a hybrid's on the slab, corrected to the named method on a cluster that is cut from it, and so isn't independent of that hybrid's."], "members": [{"member": "H₂O", "note": "In its adsorbed state a proton is shared or has passed to a base.", "r²SCAN+rVV10": 0.81, "CCSD(T) on a cluster": 0.75, "HSE06-D3(BJ)": 0.88, "rev-vdW-DF2": 0.88, "RPBE": 0.84, "ωB97M-V on a cluster": 0.77}, {"member": "NH₃", "note": "Its own record lists a doubt. Its path starts with one bond already parted, for which no saddle was located. It counts from an adsorbed form off the path, in which one gas lies 5.5 Å from the nearest of the surface's reacting atoms, and 0.12 eV of it in r²SCAN+rVV10 is only the rise from there to the path's start. In its adsorbed complex a proton is shared or has passed to a base. ", "r²SCAN+rVV10": 1.07, "HSE06-D3(BJ)": 1.18, "rev-vdW-DF2": 1.12, "RPBE": 1.23}, {"member": "none", "note": "Its own record lists a doubt. Its path starts with one bond already parted, for which no saddle was located. In its adsorbed state a proton is shared or has passed to a base.", "r²SCAN+rVV10": 0.55, "CCSD(T) on a cluster": 0.51, "HSE06-D3(BJ)": 0.64, "rev-vdW-DF2": 0.62, "RPBE": 0.62, "ωB97M-V on a cluster": 0.48}], "agreement": {"margin": 0.03, "all methods but CCSD(T) on a cluster and RPBE and ωB97M-V on a cluster": {"on_each_member's_sign": {"agree": 3, "disagree": 0}, "on_each_pair's_order": {"agree": 3, "disagree": 0}}, "all methods": {"on_each_member's_sign": {"agree": 3, "disagree": 0}, "on_each_pair's_order": {"agree": 3, "disagree": 0}}, "HSE06-D3(BJ) against r²SCAN+rVV10": {"on_each_member's_sign": {"agree": 3, "disagree": 0}, "on_each_pair's_order": {"agree": 3, "disagree": 0}, "mean_difference": 0.09, "mean_absolute_difference_as_percent_of_the_mean_size": 11.1, "mean_absolute_difference_in_changes_between_members_as_percent_of_their_mean_size": 7.7}, "rev-vdW-DF2 against r²SCAN+rVV10": {"on_each_member's_sign": {"agree": 3, "disagree": 0}, "on_each_pair's_order": {"agree": 3, "disagree": 0}, "mean_difference": 0.0633, "mean_absolute_difference_as_percent_of_the_mean_size": 7.8, "mean_absolute_difference_in_changes_between_members_as_percent_of_their_mean_size": 3.8}, "RPBE against r²SCAN+rVV10": {"on_each_member's_sign": {"agree": 3, "disagree": 0}, "on_each_pair's_order": {"agree": 3, "disagree": 0}, "mean_difference": 0.0867, "mean_absolute_difference_as_percent_of_the_mean_size": 10.7, "mean_absolute_difference_in_changes_between_members_as_percent_of_their_mean_size": 25.0}, "CCSD(T) on a cluster against r²SCAN+rVV10": {"on_each_member's_sign": {"agree": 2, "disagree": 0}, "on_each_pair's_order": {"agree": 1, "disagree": 0}, "mean_difference": -0.05, "mean_absolute_difference_as_percent_of_the_mean_size": 7.4, "mean_absolute_difference_in_changes_between_members_as_percent_of_their_mean_size": 7.7}, "ωB97M-V on a cluster against r²SCAN+rVV10": {"on_each_member's_sign": {"agree": 2, "disagree": 0}, "on_each_pair's_order": {"agree": 1, "disagree": 0}, "mean_difference": -0.055, "mean_absolute_difference_as_percent_of_the_mean_size": 8.1, "mean_absolute_difference_in_changes_between_members_as_percent_of_their_mean_size": 11.5}}}, {"quantity": "the largest rise on the whole way from the reactants to the products, any desorption included, in eV", "methods_and_checks": ["Plane-wave PAW DFT on slabs in VASP 6.6.1, with no zero-point terms. A learned potential proposed the structures, r²SCAN+rVV10 converged them, and any other method is a single point on those. Where 17 saddles from the same search were set against experiments, mostly for small molecules on silicon and metals, r²SCAN+rVV10's energy from the gas was off by 0.38 eV on average (70% of their mean size), and too low in 16. Against seven measured activation energies of eliminations from silanes, halodisilanes and germanes in the gas, r²SCAN+rVV10 with zero-point terms was off by 0.18 eV on average (8%), and missed our mark on the changes between like reactions (0.28 eV off, or about 100% of their mean size). On those molecules ωB97M-V (7%) and CCSD(T) (5%) met our marks. The highest step of one atom's removal didn't predict the measured activation energies of eight whole etches of Si and SiO₂, and missed our mark. Three of those, all by halogens or their atoms, had a stage for which no path to a stable product was found, and the other five were off by 0.8 eV on average (about 80%). These checks, and any counts of repeated searches, are from calculations in our DFT code, another code. The quickest 26 of 28 steps that were searched afresh in both codes had the same sort of outcome, though in one a search found only a part of the path. Their r²SCAN+rVV10 barriers and other energies differed by a mean 0.018 eV (under 2%), and by at most 0.05 eV but for two reaction energies (0.13 and 0.28 eV), whose searches probably found different products. The other 2 weren't compared. RPBE has no dispersion term, so can put a state that dispersion binds, as it does a large adsorbed molecule, far too high. The methods' agreement is therefore also counted without it. A value “on a cluster” is a hybrid's on the slab, corrected to the named method on a cluster that is cut from it, and so isn't independent of that hybrid's."], "members": [{"member": "H₂O", "note": "In its adsorbed state a proton is shared or has passed to a base. It includes the relay's own desorption. In r²SCAN+rVV10 its surface after the step lies 0.23 eV above the lowest product found, so a better way to the gas may need up to that much less.", "r²SCAN+rVV10": 1.24, "CCSD(T) on a cluster": 1.18, "HSE06-D3(BJ)": 1.21, "rev-vdW-DF2": 1.13, "RPBE": 0.84, "ωB97M-V on a cluster": 1.2}, {"member": "NH₃", "note": "Its own record lists a doubt. Its path starts with one bond already parted, for which no saddle was located. It counts from an adsorbed form off the path, in which one gas lies 5.5 Å from the nearest of the surface's reacting atoms, and 0.12 eV of it in r²SCAN+rVV10 is only the rise from there to the path's start. In its adsorbed complex a proton is shared or has passed to a base. It includes the relay's own desorption. ", "r²SCAN+rVV10": 1.11, "HSE06-D3(BJ)": 1.2, "rev-vdW-DF2": 1.12, "RPBE": 1.23}, {"member": "none", "note": "Its own record lists a doubt. Its path starts with one bond already parted, for which no saddle was located. In its adsorbed state a proton is shared or has passed to a base.", "r²SCAN+rVV10": 0.55, "CCSD(T) on a cluster": 0.53, "HSE06-D3(BJ)": 0.64, "rev-vdW-DF2": 0.62, "RPBE": 0.62, "ωB97M-V on a cluster": 0.55}], "agreement": {"margin": 0.03, "all methods but CCSD(T) on a cluster and RPBE and ωB97M-V on a cluster": {"on_each_member's_sign": {"agree": 3, "disagree": 0}, "on_each_pair's_order": {"agree": 2, "disagree": 0, "too_close_to_tell": 1}}, "all methods": {"on_each_member's_sign": {"agree": 3, "disagree": 0}, "on_each_pair's_order": {"agree": 2, "disagree": 1}}, "HSE06-D3(BJ) against r²SCAN+rVV10": {"on_each_member's_sign": {"agree": 3, "disagree": 0}, "on_each_pair's_order": {"agree": 2, "disagree": 0, "too_close_to_tell": 1}, "mean_difference": 0.05, "mean_absolute_difference_as_percent_of_the_mean_size": 7.2, "mean_absolute_difference_in_changes_between_members_as_percent_of_their_mean_size": 17.4}, "rev-vdW-DF2 against r²SCAN+rVV10": {"on_each_member's_sign": {"agree": 3, "disagree": 0}, "on_each_pair's_order": {"agree": 2, "disagree": 0, "too_close_to_tell": 1}, "mean_difference": -0.01, "mean_absolute_difference_as_percent_of_the_mean_size": 6.6, "mean_absolute_difference_in_changes_between_members_as_percent_of_their_mean_size": 26.1}, "RPBE against r²SCAN+rVV10": {"on_each_member's_sign": {"agree": 3, "disagree": 0}, "on_each_pair's_order": {"agree": 2, "disagree": 1}, "mean_difference": -0.07, "mean_absolute_difference_as_percent_of_the_mean_size": 20.3, "mean_absolute_difference_in_changes_between_members_as_percent_of_their_mean_size": 75.4}, "CCSD(T) on a cluster against r²SCAN+rVV10": {"on_each_member's_sign": {"agree": 2, "disagree": 0}, "on_each_pair's_order": {"agree": 1, "disagree": 0}, "mean_difference": -0.04, "mean_absolute_difference_as_percent_of_the_mean_size": 4.5, "mean_absolute_difference_in_changes_between_members_as_percent_of_their_mean_size": 5.8}, "ωB97M-V on a cluster against r²SCAN+rVV10": {"on_each_member's_sign": {"agree": 2, "disagree": 0}, "on_each_pair's_order": {"agree": 1, "disagree": 0}, "mean_difference": -0.02, "mean_absolute_difference_as_percent_of_the_mean_size": 2.2, "mean_absolute_difference_in_changes_between_members_as_percent_of_their_mean_size": 5.8}}}, {"quantity": "the saddle's energy from the gas, in eV", "methods_and_checks": ["Plane-wave PAW DFT on slabs in VASP 6.6.1, with no zero-point terms. A learned potential proposed the structures, r²SCAN+rVV10 converged them, and any other method is a single point on those. Where 17 saddles from the same search were set against experiments, mostly for small molecules on silicon and metals, r²SCAN+rVV10's energy from the gas was off by 0.38 eV on average (70% of their mean size), and too low in 16. Against seven measured activation energies of eliminations from silanes, halodisilanes and germanes in the gas, r²SCAN+rVV10 with zero-point terms was off by 0.18 eV on average (8%), and missed our mark on the changes between like reactions (0.28 eV off, or about 100% of their mean size). On those molecules ωB97M-V (7%) and CCSD(T) (5%) met our marks. The highest step of one atom's removal didn't predict the measured activation energies of eight whole etches of Si and SiO₂, and missed our mark. Three of those, all by halogens or their atoms, had a stage for which no path to a stable product was found, and the other five were off by 0.8 eV on average (about 80%). These checks, and any counts of repeated searches, are from calculations in our DFT code, another code. The quickest 26 of 28 steps that were searched afresh in both codes had the same sort of outcome, though in one a search found only a part of the path. Their r²SCAN+rVV10 barriers and other energies differed by a mean 0.018 eV (under 2%), and by at most 0.05 eV but for two reaction energies (0.13 and 0.28 eV), whose searches probably found different products. The other 2 weren't compared. RPBE has no dispersion term, so can put a state that dispersion binds, as it does a large adsorbed molecule, far too high. The methods' agreement is therefore also counted without it. A value “on a cluster” is a hybrid's on the slab, corrected to the named method on a cluster that is cut from it, and so isn't independent of that hybrid's."], "members": [{"member": "H₂O", "note": "In its adsorbed state a proton is shared or has passed to a base.", "r²SCAN+rVV10": -0.83, "CCSD(T) on a cluster": -0.57, "HSE06-D3(BJ)": -0.61, "rev-vdW-DF2": -0.64, "RPBE": 0.09, "ωB97M-V on a cluster": -0.68}, {"member": "NH₃", "note": "Its own record lists a doubt. Its path starts with one bond already parted, for which no saddle was located. In its adsorbed complex a proton is shared or has passed to a base. ", "r²SCAN+rVV10": -0.75, "CCSD(T) on a cluster": -0.49, "HSE06-D3(BJ)": -0.55, "rev-vdW-DF2": -0.59, "RPBE": 0.17, "ωB97M-V on a cluster": -0.58}, {"member": "none", "note": "Its own record lists a doubt. Its path starts with one bond already parted, for which no saddle was located. In its adsorbed state a proton is shared or has passed to a base.", "r²SCAN+rVV10": -0.32, "CCSD(T) on a cluster": -0.12, "HSE06-D3(BJ)": -0.14, "rev-vdW-DF2": -0.22, "RPBE": 0.21, "ωB97M-V on a cluster": -0.22}], "agreement": {"margin": 0.03, "all methods but CCSD(T) on a cluster and RPBE and ωB97M-V on a cluster": {"on_each_member's_sign": {"agree": 3, "disagree": 0}, "on_each_pair's_order": {"agree": 3, "disagree": 0}}, "all methods": {"on_each_member's_sign": {"agree": 0, "disagree": 3}, "on_each_pair's_order": {"agree": 3, "disagree": 0}}, "HSE06-D3(BJ) against r²SCAN+rVV10": {"on_each_member's_sign": {"agree": 3, "disagree": 0}, "on_each_pair's_order": {"agree": 3, "disagree": 0}, "mean_difference": 0.2, "mean_absolute_difference_as_percent_of_the_mean_size": 31.6, "mean_absolute_difference_in_changes_between_members_as_percent_of_their_mean_size": 7.8}, "rev-vdW-DF2 against r²SCAN+rVV10": {"on_each_member's_sign": {"agree": 3, "disagree": 0}, "on_each_pair's_order": {"agree": 3, "disagree": 0}, "mean_difference": 0.15, "mean_absolute_difference_as_percent_of_the_mean_size": 23.7, "mean_absolute_difference_in_changes_between_members_as_percent_of_their_mean_size": 17.6}, "CCSD(T) on a cluster against r²SCAN+rVV10": {"on_each_member's_sign": {"agree": 3, "disagree": 0}, "on_each_pair's_order": {"agree": 3, "disagree": 0}, "mean_difference": 0.24, "mean_absolute_difference_as_percent_of_the_mean_size": 37.9, "mean_absolute_difference_in_changes_between_members_as_percent_of_their_mean_size": 11.8}, "RPBE against r²SCAN+rVV10": {"on_each_member's_sign": {"agree": 0, "disagree": 3}, "on_each_pair's_order": {"agree": 3, "disagree": 0}, "mean_difference": 0.79, "mean_absolute_difference_as_percent_of_the_mean_size": 124.7, "mean_absolute_difference_in_changes_between_members_as_percent_of_their_mean_size": 76.5}, "ωB97M-V on a cluster against r²SCAN+rVV10": {"on_each_member's_sign": {"agree": 3, "disagree": 0}, "on_each_pair's_order": {"agree": 3, "disagree": 0}, "mean_difference": 0.14, "mean_absolute_difference_as_percent_of_the_mean_size": 22.1, "mean_absolute_difference_in_changes_between_members_as_percent_of_their_mean_size": 13.7}}}, {"quantity": "the adsorption energy, in eV", "methods_and_checks": ["Plane-wave PAW DFT on slabs in VASP 6.6.1, with no zero-point terms. A learned potential proposed the structures, r²SCAN+rVV10 converged them, and any other method is a single point on those. Where 17 saddles from the same search were set against experiments, mostly for small molecules on silicon and metals, r²SCAN+rVV10's energy from the gas was off by 0.38 eV on average (70% of their mean size), and too low in 16. Against seven measured activation energies of eliminations from silanes, halodisilanes and germanes in the gas, r²SCAN+rVV10 with zero-point terms was off by 0.18 eV on average (8%), and missed our mark on the changes between like reactions (0.28 eV off, or about 100% of their mean size). On those molecules ωB97M-V (7%) and CCSD(T) (5%) met our marks. The highest step of one atom's removal didn't predict the measured activation energies of eight whole etches of Si and SiO₂, and missed our mark. Three of those, all by halogens or their atoms, had a stage for which no path to a stable product was found, and the other five were off by 0.8 eV on average (about 80%). These checks, and any counts of repeated searches, are from calculations in our DFT code, another code. The quickest 26 of 28 steps that were searched afresh in both codes had the same sort of outcome, though in one a search found only a part of the path. Their r²SCAN+rVV10 barriers and other energies differed by a mean 0.018 eV (under 2%), and by at most 0.05 eV but for two reaction energies (0.13 and 0.28 eV), whose searches probably found different products. The other 2 weren't compared. RPBE has no dispersion term, so can put a state that dispersion binds, as it does a large adsorbed molecule, far too high. The methods' agreement is therefore also counted without it. A value “on a cluster” is a hybrid's on the slab, corrected to the named method on a cluster that is cut from it, and so isn't independent of that hybrid's."], "members": [{"member": "H₂O", "note": "In its adsorbed state a proton is shared or has passed to a base.", "r²SCAN+rVV10": -1.64, "CCSD(T) on a cluster": -1.32, "HSE06-D3(BJ)": -1.49, "rev-vdW-DF2": -1.52, "RPBE": -0.75, "ωB97M-V on a cluster": -1.44}, {"member": "NH₃", "note": "Its own record lists a doubt. Its path starts with one bond already parted, for which no saddle was located. In its adsorbed complex a proton is shared or has passed to a base.", "r²SCAN+rVV10": -1.82, "HSE06-D3(BJ)": -1.73, "rev-vdW-DF2": -1.71, "RPBE": -1.06}, {"member": "none", "note": "Its own record lists a doubt. Its path starts with one bond already parted, for which no saddle was located. In its adsorbed state a proton is shared or has passed to a base.", "r²SCAN+rVV10": -0.87, "CCSD(T) on a cluster": -0.6, "HSE06-D3(BJ)": -0.76, "rev-vdW-DF2": -0.83, "RPBE": -0.41, "ωB97M-V on a cluster": -0.69}], "agreement": {"margin": 0.03, "all methods but CCSD(T) on a cluster and RPBE and ωB97M-V on a cluster": {"on_each_member's_sign": {"agree": 3, "disagree": 0}, "on_each_pair's_order": {"agree": 3, "disagree": 0}}, "all methods": {"on_each_member's_sign": {"agree": 3, "disagree": 0}, "on_each_pair's_order": {"agree": 3, "disagree": 0}}, "HSE06-D3(BJ) against r²SCAN+rVV10": {"on_each_member's_sign": {"agree": 3, "disagree": 0}, "on_each_pair's_order": {"agree": 3, "disagree": 0}, "mean_difference": 0.117, "mean_absolute_difference_as_percent_of_the_mean_size": 8.1, "mean_absolute_difference_in_changes_between_members_as_percent_of_their_mean_size": 6.3}, "rev-vdW-DF2 against r²SCAN+rVV10": {"on_each_member's_sign": {"agree": 3, "disagree": 0}, "on_each_pair's_order": {"agree": 3, "disagree": 0}, "mean_difference": 0.09, "mean_absolute_difference_as_percent_of_the_mean_size": 6.2, "mean_absolute_difference_in_changes_between_members_as_percent_of_their_mean_size": 8.4}, "RPBE against r²SCAN+rVV10": {"on_each_member's_sign": {"agree": 3, "disagree": 0}, "on_each_pair's_order": {"agree": 3, "disagree": 0}, "mean_difference": 0.703, "mean_absolute_difference_as_percent_of_the_mean_size": 48.7, "mean_absolute_difference_in_changes_between_members_as_percent_of_their_mean_size": 45.3}, "CCSD(T) on a cluster against r²SCAN+rVV10": {"on_each_member's_sign": {"agree": 2, "disagree": 0}, "on_each_pair's_order": {"agree": 1, "disagree": 0}, "mean_difference": 0.295, "mean_absolute_difference_as_percent_of_the_mean_size": 23.5, "mean_absolute_difference_in_changes_between_members_as_percent_of_their_mean_size": 6.5}, "ωB97M-V on a cluster against r²SCAN+rVV10": {"on_each_member's_sign": {"agree": 2, "disagree": 0}, "on_each_pair's_order": {"agree": 1, "disagree": 0}, "mean_difference": 0.19, "mean_absolute_difference_as_percent_of_the_mean_size": 15.1, "mean_absolute_difference_in_changes_between_members_as_percent_of_their_mean_size": 2.6}}}, {"quantity": "the reaction energy, in eV", "methods_and_checks": ["Plane-wave PAW DFT on slabs in VASP 6.6.1, with no zero-point terms. A learned potential proposed the structures, r²SCAN+rVV10 converged them, and any other method is a single point on those. Where 17 saddles from the same search were set against experiments, mostly for small molecules on silicon and metals, r²SCAN+rVV10's energy from the gas was off by 0.38 eV on average (70% of their mean size), and too low in 16. Against seven measured activation energies of eliminations from silanes, halodisilanes and germanes in the gas, r²SCAN+rVV10 with zero-point terms was off by 0.18 eV on average (8%), and missed our mark on the changes between like reactions (0.28 eV off, or about 100% of their mean size). On those molecules ωB97M-V (7%) and CCSD(T) (5%) met our marks. The highest step of one atom's removal didn't predict the measured activation energies of eight whole etches of Si and SiO₂, and missed our mark. Three of those, all by halogens or their atoms, had a stage for which no path to a stable product was found, and the other five were off by 0.8 eV on average (about 80%). These checks, and any counts of repeated searches, are from calculations in our DFT code, another code. The quickest 26 of 28 steps that were searched afresh in both codes had the same sort of outcome, though in one a search found only a part of the path. Their r²SCAN+rVV10 barriers and other energies differed by a mean 0.018 eV (under 2%), and by at most 0.05 eV but for two reaction energies (0.13 and 0.28 eV), whose searches probably found different products. The other 2 weren't compared. RPBE has no dispersion term, so can put a state that dispersion binds, as it does a large adsorbed molecule, far too high. The methods' agreement is therefore also counted without it. A value “on a cluster” is a hybrid's on the slab, corrected to the named method on a cluster that is cut from it, and so isn't independent of that hybrid's. A relay comes back unchanged, so it can't change this energy. Any differences here only show which forms of the surface and the product each case's search found."], "members": [{"member": "H₂O", "note": "In its adsorbed state a proton is shared or has passed to a base. It's to the lowest product found. The path's own is -0.50 eV in r²SCAN+rVV10.", "r²SCAN+rVV10": -0.73, "HSE06-D3(BJ)": -0.55, "rev-vdW-DF2": -0.65, "RPBE": -1.06}, {"member": "NH₃", "note": "Its own record lists a doubt. In its adsorbed complex a proton is shared or has passed to a base. It's to the lowest product found. The path's own is -0.71 eV in r²SCAN+rVV10. r²SCAN+rVV10 chose that product, and in RPBE the record's other one is lower.", "r²SCAN+rVV10": -0.73, "HSE06-D3(BJ)": -0.55, "rev-vdW-DF2": -0.65, "RPBE": -1.06}, {"member": "none", "note": "Its own record lists a doubt. In its adsorbed state a proton is shared or has passed to a base.", "r²SCAN+rVV10": -0.73, "CCSD(T) on a cluster": -0.58, "HSE06-D3(BJ)": -0.55, "rev-vdW-DF2": -0.65, "RPBE": -1.06, "ωB97M-V on a cluster": -0.61}], "agreement": {"margin": 0.03, "all methods but RPBE and CCSD(T) on a cluster and ωB97M-V on a cluster": {"on_each_member's_sign": {"agree": 3, "disagree": 0}, "on_each_pair's_order": {"agree": 0, "disagree": 0, "too_close_to_tell": 3}}, "all methods": {"on_each_member's_sign": {"agree": 3, "disagree": 0}, "on_each_pair's_order": {"agree": 0, "disagree": 0, "too_close_to_tell": 3}}, "HSE06-D3(BJ) against r²SCAN+rVV10": {"on_each_member's_sign": {"agree": 3, "disagree": 0}, "on_each_pair's_order": {"agree": 0, "disagree": 0, "too_close_to_tell": 3}, "mean_difference": 0.18, "mean_absolute_difference_as_percent_of_the_mean_size": 24.7, "mean_absolute_difference_in_changes_between_members_as_percent_of_their_mean_size": null}, "rev-vdW-DF2 against r²SCAN+rVV10": {"on_each_member's_sign": {"agree": 3, "disagree": 0}, "on_each_pair's_order": {"agree": 0, "disagree": 0, "too_close_to_tell": 3}, "mean_difference": 0.08, "mean_absolute_difference_as_percent_of_the_mean_size": 11.0, "mean_absolute_difference_in_changes_between_members_as_percent_of_their_mean_size": null}, "RPBE against r²SCAN+rVV10": {"on_each_member's_sign": {"agree": 3, "disagree": 0}, "on_each_pair's_order": {"agree": 0, "disagree": 0, "too_close_to_tell": 3}, "mean_difference": -0.33, "mean_absolute_difference_as_percent_of_the_mean_size": 45.2, "mean_absolute_difference_in_changes_between_members_as_percent_of_their_mean_size": null}}}]}